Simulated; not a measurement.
{"formula": "Yb3P2S8", "space_group": "P-3m1", "property": "plasma frequency and Fermi velocity", "method": {"name": "r²SCAN+rVV10", "program": "The DFT code and BoltzTraP2 26.3.1", "known_error": "In our tests on 28 metals, its plasma frequencies missed the measured ones by 13% in the median and were mostly too high, most of all in the magnets Fe and FeSn, at 1.7 and 2.6 times the measured."}, "notes": ["BoltzTraP2 interpolated the bands from 202 irreducible k-points. The sums over the Fermi surface are at 300 K, without spin–orbit coupling. The plasma frequency is Drude's, unscreened. All electrons are taken to have one mean free path λ, which isn't calculated. Correlations that make electrons heavier are left out.", "r²SCAN+rVV10 puts ytterbium's filled 4f states too high, so the real crystal may be a semiconductor, with no Fermi surface.", "The remaining notes are on the crystal's structure and ground state.", "r²SCAN binds trivalent Yb too weakly, by about 0.6 eV for each Yb atom beyond its usual error, and divalent YbCl₂ by 0.4, in our tests against measurement."], "caution": "The crystal's structure or ground state is in some doubt; see the notes after the results.", "structure": {"cell": {"a": 8.186, "c": 5.94}, "sites": [["Yb", "3e", 0.5, 0, 0], ["P", "2d", "1/3", "2/3", 0.3929], ["S", "2d", "1/3", "2/3", 0.7522], ["S", "6i", 0.1953, 0.8047, 0.2853]], "relaxed_in": "r²SCAN+rVV10", "starting_structure": "a calculated one from the Open Quantum Materials Database"}, "values": {"plasma_frequency_eV": 0.76, "rms_fermi_velocity_1e5_m_per_s": 1.17, "resistivity_times_mean_free_path_1e-16_ohm_m2": 189, "lowest_plasma_frequency_eV": 0.69, "highest_plasma_frequency_eV": 0.88, "resistivity_times_mean_free_path_along_best_axis_1e-16_ohm_m2": 181, "resistivity_times_mean_free_path_along_worst_axis_1e-16_ohm_m2": 194}, "ground_state": {"method": "r²SCAN+rVV10", "program": "dft", "energy_above_hull_meV_per_atom": 101, "magnetic_order": "none"}, "notes_on_the_results": {"notes": ["The plasma frequency is 0.69 eV in the ab plane and 0.88 along c, with a root mean square of 0.76. On their own k-mesh, these sums have 0.43 states per eV and atom at the Fermi level.", "The resistivity times λ is 194 × 10⁻¹⁶ Ω m² in the ab plane and 181 along c, with a harmonic mean of 189.", "The remaining notes are on the crystal's structure and ground state.", "r²SCAN puts ytterbium's filled 4f states too high, which often closes a gap. In that functional the crystal's electrons nearly fill whole bands, so the real one may well be a semiconductor.", "Spin–orbit coupling takes the ground state's density of states at the Fermi level from 0.50 to 0.33 per eV per atom. So large a change may come from a sharp peak, and is then unreliable."]}, "run_times": {"this_property": ["r²SCAN+rVV10 single point with band energies, 5 runs (13 atoms, 175 k-points): from 10 s (bands at 31 k-points) to 46 s (bands at 320 k-points) on 16 vCPUs, summing to 2.0 min.", "BoltzTraP2, band interpolation and Boltzmann transport, 3 runs (13 atoms): from 5 s (22 bands, 31 irreducible k-points) to 5 s (23 bands, 202 irreducible k-points) on 4 vCPUs (AMD EPYC), summing to 15 s.", "Together these used 33 vCPU-minutes."]}}